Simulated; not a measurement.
{"formula": "Sc2RuSn2", "space_group": "C2/m", "property": "band gap", "method": {"name": "HSE06, without phonons or spin–orbit coupling", "program": "dft", "known_error": "In our tests HSE06 closed several narrow gaps, of up to 0.3 eV, and an optical one of 0.75 eV. A zero can also be false where the real crystal has a lower symmetry."}, "structure": {"cell": {"a": 10.436, "b": 4.283, "c": 10.554, "beta": 114.6}, "sites": [["Sc", "4i", 0.0092, 0, 0.1739], ["Sc", "4i", 0.1796, 0, 0.6339], ["Ru", "4i", 0.284, 0, 0.1793], ["Sn", "4i", 0.3453, 0, 0.9518], ["Sn", "4i", 0.4567, 0, 0.612]], "relaxed_in": "r²SCAN", "starting_structure": "a guess, made by putting other elements into a known structure and scaling its cell"}, "values": {"band_gap_eV": 0.0, "band_gap_with_spin_orbit_eV": null}, "ground_state": {"method": "r²SCAN", "program": "dft", "energy_above_hull_meV_per_atom": 96, "band_gap_eV": 0.0, "band_gap_with_spin_orbit_eV": 0.0, "magnetic_order": "none"}, "notes_on_the_results": {"notes": ["HSE06 with spin–orbit coupling wasn't run, since so plain a metal would have no gap with it either."]}, "run_times": {"this_property": ["HSE06 single point with band energies (10 atoms, 100 k-points, bands at 9 k-points): 44 s on 16 vCPUs (AMD EPYC)."]}}